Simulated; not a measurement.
{"formula": "PbBiFeTiO6", "space_group": "Imm2", "property": "phonon spectrum", "method": {"name": "harmonic phonons by finite displacements in r²SCAN+U", "program": "Our DFT code for the forces and phonopy 4.13 for the interpolation, with our own scripts for the force constants and sums", "known_error": "In our tests of r²SCAN, 11 of 136 crystals with a measured structure had an imaginary mode, and in 7 crystals whose lowest mode was at 20i to 73i cm⁻¹, VASP's lay within 9 cm⁻¹ of it."}, "notes": ["The force constants are from frozen waves at 5 distinct wavevectors, on a superlattice that is at least 10 Å across.", "The LO–TO splitting is from Born charges and ε∞ found by perturbation theory in our DFT code with PBEsol+U, on the crystal as relaxed in PBEsol+U, with a U of 3.5 eV on Fe, so the longitudinal modes and the highest frequency are less sure than the rest.", "The optical frequencies at Γ are without the shift of the longitudinal modes.", "The zone's boundary is listed only where a wave doubles the cell.", "The dispersion's lines are in the reciprocal axes of the conventional cell, and run from Γ up to the wave that doubles the primitive cell. A point with * is interpolated, which is least sure for the lowest branches, and can make a real mode imaginary. At ζ = 0 the longitudinal modes have their shift for that direction.", "A negative frequency is an imaginary one.", "Wavevectors q are in the reciprocal axes of the conventional cell.", "The vibrations are calculated without spin–orbit coupling, which can shift them with such heavy atoms.", "The remaining notes are on the crystal's structure and ground state.", "In our tests on oxides, the gap in r²SCAN with a U missed measured ones by 0.5 eV on average, and was about as often too wide as too narrow.", "With spin–orbit coupling a gap in r²SCAN+U is usually too narrow, so it needn't be nearer the real one than the gap without.", "r²SCAN+U can choose the wrong magnetic order, or give one to a crystal that really has none."], "caution": "Some of these results are doubtful; see the notes after them.", "structure": {"cell": {"a": 5.389, "b": 5.4, "c": 9.185}, "sites": [["Pb", "2a", 0, 0, 0], ["Bi", "2a", 0, 0, 0.4675], ["Fe", "2b", 0, 0.5, 0.2565], ["Ti", "2b", 0, 0.5, 0.774], ["O", "2b", 0, 0.5, 0.0576], ["O", "2b", 0, 0.5, 0.5841], ["O", "8e", 0.2444, 0.2447, 0.327]], "relaxed_in": "r²SCAN+U (U = 2.5 eV on Fe and 1.4 eV on Ti)", "starting_structure": "a calculated one from the Materials Project"}, "values": {"has_imaginary_modes": true, "most_imaginary_frequency_cm-1": -65, "most_imaginary_at": "Γ", "highest_frequency_cm-1": 829, "optical_frequencies_at_gamma_cm-1": [-65, 37, 69, 78, 98, 139, 172, 184, 185, 208, 230, 235, 280, 305, 314, 324, 326, 368, 389, 392, 431, 504, 563, 565, 618, 690, 791], "highest_longitudinal_frequency_at_gamma_cm-1": 829, "frequencies_at_zone_boundary_cm-1": {"q = (0, 1/2, 1/2)": [-49, 54, 62, 69, 82, 90, 107, 146, 147, 166, 207, 214, 240, 266, 275, 279, 296, 304, 347, 354, 367, 394, 471, 491, 503, 504, 600, 651, 710, 796], "q = (0, 0, 1)": [-36, 30, 52, 56, 89, 103, 135, 140, 141, 166, 172, 183, 187, 190, 243, 280, 315, 319, 324, 332, 372, 399, 434, 468, 536, 562, 563, 637, 719, 829], "q = (1/2, 0, 1/2)": [40, 48, 55, 69, 77, 97, 98, 131, 163, 177, 214, 221, 237, 252, 259, 288, 299, 315, 331, 360, 384, 400, 462, 469, 494, 537, 602, 642, 713, 795], "q = (1/2, 1/2, 0)": [51, 53, 65, 80, 82, 94, 109, 138, 187, 190, 196, 210, 230, 259, 280, 318, 342, 343, 352, 387, 408, 412, 437, 484, 524, 567, 580, 627, 664, 779]}, "dispersion_cm-1": {"(ζ, 0, 0)": {"ζ = 0": [0, 0, 0, 36, 37, 69, 98, 120, 139, 172, 185, 187, 208, 235, 249, 280, 311, 324, 326, 366, 389, 392, 431, 459, 504, 563, 618, 650, 690, 791], "ζ = 1/2*": [37, 57, 58, 69, 84, 86, 90, 141, 174, 177, 198, 213, 231, 254, 263, 287, 298, 316, 334, 365, 385, 401, 459, 462, 504, 537, 604, 657, 697, 795], "ζ = 1": [-36, 30, 52, 56, 89, 103, 135, 140, 141, 166, 172, 183, 187, 190, 243, 280, 315, 319, 324, 332, 372, 399, 434, 468, 536, 562, 563, 637, 719, 829]}, "(0, ζ, 0)": {"ζ = 0": [-65, 0, 0, 0, 39, 78, 98, 131, 139, 173, 184, 185, 208, 230, 255, 305, 312, 314, 326, 343, 368, 392, 431, 463, 504, 565, 618, 645, 690, 791], "ζ = 1/2*": [-47, 61, 61, 66, 81, 92, 93, 154, 168, 173, 191, 192, 238, 270, 278, 278, 298, 304, 346, 356, 367, 402, 457, 502, 505, 505, 603, 665, 692, 797], "ζ = 1": [-36, 30, 52, 56, 89, 103, 135, 140, 141, 166, 172, 183, 187, 190, 243, 280, 315, 319, 324, 332, 372, 399, 434, 468, 536, 562, 563, 637, 719, 829]}, "(0, 0, ζ)": {"ζ = 0": [-65, 0, 0, 0, 37, 69, 78, 101, 139, 172, 184, 185, 226, 230, 235, 280, 305, 314, 324, 326, 368, 389, 431, 453, 522, 563, 565, 623, 728, 829], "ζ = 1/2*": [-50, 26, 44, 46, 69, 96, 97, 102, 139, 171, 176, 209, 213, 220, 223, 278, 311, 316, 324, 329, 369, 394, 433, 461, 529, 563, 564, 627, 726, 828], "ζ = 1": [-36, 30, 52, 56, 89, 103, 135, 140, 141, 166, 172, 183, 187, 190, 243, 280, 315, 319, 324, 332, 372, 399, 434, 468, 536, 562, 563, 637, 719, 829]}}, "density_of_states": {"bin_width_cm-1": 50, "percent_of_modes": [4, 15, 7, 10, 10, 7, 10, 9, 4, 5, 4, 4, 4, 2, 2, 2, 1], "percent_imaginary": 0.9}, "mean_frequency_cm-1": null, "zero_point_energy_meV_per_atom": null, "vibrational_entropy_J_per_K_mol_atoms": null, "isochoric_heat_capacity_J_per_K_mol_atoms": null}, "measured": ["Measured on TiFeBiPbO6 (alloy, P4mm): highest zone-centre phonon 690.1 cm⁻¹ (fit of the A1(3TO) peak)."], "ground_state": {"method": "r²SCAN+U", "program": "our DFT code", "energy_above_hull_meV_per_atom": 19, "magnetic_order": "antiferromagnetic"}, "notes_on_the_results": {"notes": ["There are imaginary modes at 3 of the 5 wavevectors that were calculated. The lowest calculated mode is 65i cm⁻¹ at Γ. It has 50% of its kinetic energy on O, 37% on Bi and 11% on Fe, and moves the atoms mostly along a. O moves furthest. So the crystal would distort at 0 K, unless zero-point motion prevents it. Heat can make such a structure stable, which harmonic phonons can't show.", "The sums over the modes don't count as values, since they need every mode to be real. With every imaginary mode, which is 0.9% of all, taken as a real one of the same size, the sums over the zone give a mean frequency of 308 cm⁻¹, a zero-point energy of 57.2 meV per atom, and at 298 K an entropy of 25.0 and a heat capacity of 20.1 J/(K·mol of atoms). The lowest gap in the spectrum runs from 728 to 776 cm⁻¹.", "The forces are those of its calculated antiferromagnetic order at 0 K."]}, "run_times": {"this_property": ["Our DFT code, r²SCAN+U single point, 81 runs (spin-polarised): from 18 s (20 atoms, 108 k-points) to 4.3 min (40 atoms, 54 k-points) on 16 vCPUs (Intel Xeon), summing to 1.7 h.", "Our DFT code, PBEsol+U single point, 2 runs (20 atoms, spin-polarised): 13 s (36 k-points) and 1.9 min (150 k-points) on 4 vCPUs (Intel Xeon).", "Our DFT code, PBEsol+U relaxation (20 atoms, 36 k-points, spin-polarised, 8 steps): 18 s on 16 vCPUs (Intel Xeon).", "Our DFT code, PBEsol+U single point with band energies, 2 runs (20 atoms, 150 k-points, spin-polarised): 25 s (bands at 8 k-points) and 50 s (bands at 71 k-points) on 16 vCPUs (Intel Xeon).", "Our DFT code, PBEsol+U DFPT permittivity and Born charges with their ground state (20 atoms, 75 k-points, further k-points of its own for the field's response, spin-polarised): 1.9 min on 16 vCPUs (Intel Xeon).", "phonopy, phonon spectrum and thermal properties from given force constants (10 atoms): 2 s on 4 vCPUs (AMD EPYC).", "phonopy, phonon density of states from given force constants (10 atoms): 2 s on 4 vCPUs (AMD EPYC).", "phonopy, phonon dispersion from given force constants (10 atoms): 2 s on 4 vCPUs (AMD EPYC).", "Together these used 29 vCPU-hours."]}}